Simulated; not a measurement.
{"formula": "La4CoSb", "space_group": "P2_1/m", "property": "Bader charges", "method": {"name": "r²SCAN, with Bader's analysis of the density", "program": "our DFT code", "known_error": "In our tests on over 100 crystals, our DFT code's and VASP's mean charges of an element differed by 0.01 e in the median, and by about 0.3 e at most, in perchlorates, where our DFT code's match a calculation with all the electrons."}, "notes": ["Sites are numbered by element in the order of the structure's list, and are given only where an element's atoms differ by 0.05 e or more.", "A Bader charge is not an oxidation state: in a salt it's usually smaller, and in an alloy it also counts how the atoms share the space.", "Our own script averages the atoms' charges, and gives any maximum of the density on a bond between two like atoms of a non-metal or metalloid to those atoms.", "The values leave out spin–orbit coupling.", "The remaining notes are on the crystal's structure and ground state.", "r²SCAN puts the magnetic metals Cr, Fe and Co too low in energy beside many of their compounds, so one that has been made can seem unstable, most of all where that element is among its competing phases."], "caution": "Some of these results are doubtful; see the notes after them.", "structure": {"cell": {"a": 6.36, "b": 7.049, "c": 8.452, "beta": 97.88}, "sites": [["La", "2e", 0.0712, 0.25, 0.0574], ["La", "2e", 0.8332, 0.25, 0.611], ["La", "4f", 0.4081, 0.4983, 0.7884], ["Co", "2e", 0.6446, 0.25, 0.9286], ["Sb", "2e", 0.2784, 0.25, 0.4419]], "relaxed_in": "r²SCAN", "starting_structure": "a calculated one from the Alexandria database"}, "values": {"mean_charges_e": null}, "ground_state": {"method": "r²SCAN", "program": "our DFT code", "energy_above_hull_meV_per_atom": 79, "magnetic_order": "antiferromagnetic"}, "notes_on_the_results": {"notes": ["A run for this analysis departs from the ground state's: a moment differs by 0.21 μB. So one of the two isn't converged, or they are in different states. For that reason its figures, which follow, don't count as the crystal's values.", "Bader charges, in e, as each element's mean: La +0.88, Co −1.74 and Sb −1.78.", "Where an element's atoms differ, their charges by site are: La1 +0.77, La2 +1.17 and La3 +0.79.", "The atoms' regions have mean volumes, in Å³, of: La 29.3, Co 26.0 and Sb 44.3.", "The remaining notes are on the crystal's structure and ground state.", "Only some starts reach its moments, and DFT often gives such a metal moments that the real one lacks, so this one's may not be real."]}, "run_times": {"this_property": ["Our DFT code, r²SCAN single point with Bader charges (12 atoms, 240 k-points, spin-polarised): 9.2 min on 16 vCPUs (AMD EPYC)."]}}